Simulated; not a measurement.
{"conductor": "NiAl (CsCl type)", "grain_boundary": "asymmetric 52.2° boundary (3 -4 0)/(2 -11 10) (Σ75)", "guest": "O", "series": ["One O atom in each repeat of the asymmetric 52.2° boundary (3 -4 0)/(2 -11 10) (Σ75) of NiAl (CsCl type)"], "method_of_the_energies": "Plane-wave PAW DFT in our DFT code, at 0 K, without vibrations or spin–orbit coupling. The periodic cell has 312 atoms, and two boundaries about 15 Å apart, which an inversion makes alike. r²SCAN relaxed its atoms (to 0.015 eV/Å, on a coarser mesh, and without the program's test for saddles) and its third vector. The energies are single points on a mesh of 18 k-points in the whole zone, in a single layer along the normal, with a Gaussian smearing of 0.15 eV extrapolated to none, and with the search for lower electronic states on. Those in PBEsol and RPBE are on r²SCAN's structures, scaled evenly to each method's own bulk volume. The plane waves fade out smoothly around 540 eV in r²SCAN, 510 eV in PBEsol and 510 eV in RPBE. The segregation energy is the cost of moving the guest to the boundary from the perfect crystal, so a negative one favours the boundary. In the perfect crystal the guest is taken as an added atom, and has the lowest of 1 form that r²SCAN relaxed, in holes that a learned potential proposed. That cell is fixed, and has 144 sites and 84 k-points. Any of the host's formula units that are gained or lost count at the bulk's energy. The clean boundary has the same cutoffs and k-points.", "method_of_the_resistance": "Landauer transmission at zero bias between two semi-infinite perfect crystals, from plane-wave PAW DFT in our DFT code, in r²SCAN, PBEsol and LAK (the meta-GGA of Lebeda, Aschebrock and Kümmel), all on one structure. The junction's potential comes from a slab of 471 atoms, with about 15 Å or more of each crystal, k-points that span 38 Å or more, a Gaussian smearing of 0.1 eV and no search for lower electronic states. Each crystal's potential comes from a bulk run of its own. The plane waves fade out smoothly around 540 eV in r²SCAN, 510 eV in PBEsol and 570 eV in LAK. The conductance per area, G, is averaged over the electrons' energies at 300 K, with the atoms at rest, and is summed over 50 inequivalent k-points in r²SCAN, on a fixed mesh of 12×8. With G₁ and G₂ the perfect crystals' ballistic conductances, the specific resistance is 1/G − (1/G₁ + 1/G₂)/2, a formula that takes the arriving electrons' directions to be randomised. 1 fΩ m² is 10⁻¹⁵ Ω m². The junction is one boundary of the periodic cell, cut midway to the next on each side, and not relaxed again. The program's second, refined self-consistent run was left out.", "structure_found_by": "The clean boundary is the lowest that r²SCAN relaxed after a search on learned potentials. The learned potential PET-MAD relaxed one O atom in each of 209 of the boundary's holes, which gave 141 unlike sites that lie within 4 Å of its plane and beside a disturbed atom. This series takes that potential's three lowest, and others spread evenly over its ranks. This one was number 2 from the lowest, and r²SCAN relaxed it, with no annealing. The guests repeat with the cell.", "tests": "For three lone O and C atoms at such boundaries in Ru and Cu, finer meshes at the boundary changed the segregation energy by at most 0.025 eV (2.5%). A finer sum over k-points, with 15 Å of each crystal in place of 11, changed the added resistance by at most 3% of itself. Thicker grains weren't tested with a guest. Without one, grains about 1.7 times as thick changed the resistance by 7% in MoSi2, by 4% in Cu and by under 2% in seven other conductors. On 15 ordered grain boundaries in 11 conductors, 25 Å of each crystal in the slab changed the resistance by at most 0.5%. As a second code, SIESTA with TBtrans repeated 21 of our smaller general boundaries and faults in PBEsol, on the same structures and by the same formula. Of those, 9 had guests, and all were drawn at random. Our DFT code's whole resistance differed from SIESTA's by a median 0.9%, and by at most 19%.", "lab_check": "We found no usable measurement of what a known amount of an impurity adds to a boundary's resistance. On elemental metals' clean boundaries this method missed its lab check, as in earlier studies, since real polycrystals resisted up to several times as much. These energies haven't been compared with measurements.", "geometry": {"chosen": "At random, from the boundaries with unlike planes on the two sides that fit a small periodic cell, are turned by over 15° and lie over 10° from a symmetric one, leaving out those near Σ3 to Σ11. It stands for a general boundary, but isn't a draw from a real film's.", "lower grain": {"plane": "(3 -4 0)", "along_x": "[0 0 -1]"}, "upper grain": {"plane": "(2 -11 10)", "along_x": "[-1 -2 -2]"}, "disorientation_deg": 52.2, "that_smallest_equivalent_rotation's_axis_from_the_boundary's_normal_deg": 90, "sigma": 75, "largest_strain_of_either_grain_in_the_plane_percent": 0.0, "r²SCAN_lattice_constants_A": [2.864, 2.864, 2.864]}, "doubts": ["Some of these results are doubtful; see the notes after them."], "guests_per_nm2": 0.81, "resistance": {"r²SCAN": {"specific_resistance_fOhm_m2": 0.817, "conductance_per_fOhm_m2": 0.5594, "perfect_crystal's_ballistic_conductance_per_fOhm_m2": {"lower grain": 1.03, "upper grain": 1.04}, "percent_of_channels_reflected": {"lower grain": 45.5, "upper grain": 46.0}, "percent_that_must_reflect_for_want_of_a_channel_at_the_same_wavevector_of_this_cell": {"lower grain": 4.0, "upper grain": 4.0}, "change_in_the_resistance_on_every_other_k_point_percent": 0.9}, "PBEsol": {"specific_resistance_fOhm_m2": 0.779, "conductance_per_fOhm_m2": 0.5727, "perfect_crystal's_ballistic_conductance_per_fOhm_m2": {"lower grain": 1.03, "upper grain": 1.04}, "percent_of_channels_reflected": {"lower grain": 44.4, "upper grain": 44.8}, "percent_that_must_reflect_for_want_of_a_channel_at_the_same_wavevector_of_this_cell": {"lower grain": 3.0, "upper grain": 4.0}, "change_in_the_resistance_on_every_other_k_point_percent": 0.8}, "LAK": {"specific_resistance_fOhm_m2": 0.879, "conductance_per_fOhm_m2": 0.5405, "perfect_crystal's_ballistic_conductance_per_fOhm_m2": {"lower grain": 1.02, "upper grain": 1.04}, "percent_of_channels_reflected": {"lower grain": 47.2, "upper grain": 47.8}, "percent_that_must_reflect_for_want_of_a_channel_at_the_same_wavevector_of_this_cell": {"lower grain": 4.0, "upper grain": 5.0}, "change_in_the_resistance_on_every_other_k_point_percent": 1.2}}, "its_range_across_methods_as_percent_of_their_mean": 12.1, "resistivity_that_one_such_boundary_across_a_line_every_10_nm_would_add_uOhm_cm": {"r²SCAN": 8.17, "PBEsol": 7.79, "LAK": 8.79}, "the_clean_boundary": {"r²SCAN_energy_J_m2": 1.31, "specific_resistance_fOhm_m2": {"r²SCAN": 0.723, "PBEsol": 0.689, "LAK": 0.778}}, "added_resistance": {"fOhm_m2": {"r²SCAN": 0.095, "PBEsol": 0.09, "LAK": 0.101}, "as_percent_of_the_clean": {"r²SCAN": 13.1, "PBEsol": 13.1, "LAK": 13.0}, "agreement": "Every method has the resistance rise.", "fOhm_m2_on_every_other_k_point": {"r²SCAN": 0.099, "PBEsol": 0.093, "LAK": 0.106}}, "the_boundary": {"about": "In r²SCAN, against the perfect crystal with as many atoms. An atom is disturbed if its dozen or so nearest neighbours lie, as a root mean square, over 0.25 Å from their places on either side, where one of the wrong element counts as missing. Those counts, the distances and the holes are of the host's atoms alone. A guest's neighbours reach to 1.25 times its shortest bond to another element, allowing for the atoms' sizes.", "guests": [{"height_over_the_boundary's_plane_A": 0.4, "neighbours_A": [["Al", 1.83], ["Al", 1.84], ["Al", 1.91], ["Ni", 2.03]], "Voronoi_volume_A3": 10.2}], "the_guest_in_the_bulk": {"sort": "an added atom", "neighbours_A": [["Al", 1.76], ["Al", 1.77], ["Ni", 1.92], ["Ni", 1.93]], "Voronoi_volume_A3": 8.4}, "farthest_that_a_host_atom_moved_A": 0.33, "with_the_guests": {"repeat's_area_A2": 123.0, "excess_volume_A3_per_A2": 0.34, "disturbed_atoms_per_nm2": 44.7, "thickness_of_their_layer_A": 6.8, "change_in_pairs_within_2.67_A_per_nm2": {"Al–Al": 6.5, "Al–Ni": -31.7, "Ni–Ni": 15.4}, "shortest_distances_A": {"Al–Al": {"here": 2.61, "in_the_bulk": 2.86}, "Al–Ni": {"here": 2.28, "in_the_bulk": 2.48}, "Ni–Ni": {"here": 2.39, "in_the_bulk": 2.86}}, "roomiest_hole's_distance_to_its_atoms_A": {"here": 2.11, "in_the_bulk": 1.6}}, "clean": {"repeat's_area_A2": 123.0, "excess_volume_A3_per_A2": 0.29, "disturbed_atoms_per_nm2": 44.7, "thickness_of_their_layer_A": 6.8, "change_in_pairs_within_2.67_A_per_nm2": {"Al–Al": 7.3, "Al–Ni": -33.3, "Ni–Ni": 17.1}, "shortest_distances_A": {"Al–Al": {"here": 2.61, "in_the_bulk": 2.86}, "Al–Ni": {"here": 2.27, "in_the_bulk": 2.48}, "Ni–Ni": {"here": 2.38, "in_the_bulk": 2.86}}, "roomiest_hole's_distance_to_its_atoms_A": {"here": 2.08, "in_the_bulk": 1.6}}}, "structure": {"repeat_in_the_plane_A": [[8.5913, 0.0, 0.0], [-2.8638, 14.3188, 0.0]], "lower_crystal": {"fills_the_heights_below_A": -0.143, "vectors_A": [[-2.8638, 0.0, 0.0], [0.0, -14.3188, 0.0], [0.0, -4.0093, 0.5728]], "atoms_A": [["Ni", 4.296, 12.314, 0.286], ["Al", 2.864, 14.319, 0.0]]}, "atoms_between_A": [["Al", 5.73, -0.007, -0.008], ["Al", 0.0, 0.0, 0.0], ["Al", 2.861, 0.007, 0.008], ["Ni", 1.432, 12.299, 0.118], ["Ni", -1.423, 12.319, 0.124], ["Ni", 4.305, 12.294, 0.126], ["Al", -0.006, 10.297, 0.421], ["Al", 5.739, 10.296, 0.436], ["Al", 2.88, 10.29, 0.441], ["Ni", 1.413, 8.28, 0.831], ["Ni", 4.312, 8.286, 0.843], ["Ni", -1.425, 8.276, 0.846], ["Al", 2.851, 6.306, 1.165], ["Al", -0.011, 6.293, 1.166], ["Al", 5.733, 6.299, 1.19], ["Ni", 4.26, 4.327, 1.556], ["Ni", 7.17, 4.305, 1.558], ["Ni", 1.427, 4.301, 1.588], ["Al", -0.01, 2.3, 1.862], ["Al", 2.872, 2.313, 1.881], ["Al", 5.722, 2.318, 1.883], ["Ni", 4.316, 0.3, 2.034], ["Ni", 7.157, 0.29, 2.06], ["Ni", 1.433, 0.314, 2.068], ["Al", 2.875, 12.58, 2.132], ["Al", 5.758, 12.591, 2.157], ["Al", 0.0, 12.609, 2.16], ["Ni", 1.399, 10.597, 2.373], ["Ni", -1.415, 10.584, 2.411], ["Ni", 4.345, 10.558, 2.413], ["Al", 2.834, 8.598, 2.796], ["Al", -0.014, 8.599, 2.838], ["Al", 5.767, 8.577, 2.844], ["Ni", 1.395, 6.627, 3.152], ["Ni", 4.263, 6.623, 3.168], ["Ni", 7.192, 6.583, 3.207], ["Al", 5.676, 4.603, 3.485], ["Al", 0.041, 4.586, 3.567], ["Al", 2.792, 4.589, 3.599], ["Ni", 1.402, 2.537, 3.901], ["Ni", 7.196, 2.611, 3.936], ["Ni", 4.292, 2.644, 4.002], ["Al", 2.904, 0.607, 4.075], ["Al", 5.77, 0.612, 4.088], ["Ni", 4.322, 12.825, 4.099], ["Al", -0.041, 0.57, 4.104], ["Ni", 1.465, 12.913, 4.123], ["Ni", -1.4, 12.924, 4.197], ["Al", 2.839, 10.835, 4.295], ["Al", 0.027, 10.895, 4.388], ["Al", 5.827, 10.849, 4.416], ["Ni", 4.284, 8.861, 4.767], ["Ni", 1.354, 8.857, 4.878], ["Ni", -1.338, 8.881, 4.95], ["Al", 2.801, 6.945, 5.116], ["Al", 5.712, 6.942, 5.193], ["Al", -0.003, 6.814, 5.271], ["Ni", 7.061, 4.902, 5.319], ["Ni", 4.233, 4.955, 5.438], ["Al", 5.805, 2.872, 5.957], ["Al", 2.864, 2.714, 6.023], ["Ni", 1.358, 0.8, 6.035], ["Al", 0.045, 3.024, 6.05], ["Al", 2.939, 13.092, 6.074], ["Ni", 4.446, 0.838, 6.107], ["Ni", 4.24, 11.045, 6.134], ["Al", 5.677, 13.039, 6.169], ["Al", 0.133, 13.215, 6.182], ["Ni", 1.539, 11.082, 6.233], ["Ni", 7.215, 0.863, 6.313], ["Ni", -1.249, 11.25, 6.354], ["Al", 5.633, 9.136, 6.822], ["Al", 2.868, 9.141, 6.843], ["Al", 2.212, 5.138, 6.955], ["Ni", 3.941, 6.911, 7.213], ["Ni", -0.15, 5.278, 7.243], ["Ni", 1.272, 7.404, 7.258], ["Ni", -1.329, 7.521, 7.293], ["Al", 5.84, 5.408, 7.325], ["Al", 0.036, 9.563, 7.387], ["O", 5.432, 3.56, 7.617], ["Ni", 5.679, 11.053, 8.142], ["Al", 3.278, 11.49, 8.182], ["Ni", 2.879, 0.567, 8.225], ["Ni", 0.928, 12.203, 8.249], ["Al", 0.474, 1.142, 8.3], ["Al", -1.393, 12.853, 8.311], ["Al", 2.401, 14.258, 8.344], ["Ni", 4.706, 13.493, 8.376], ["Ni", 2.058, 3.21, 8.472], ["Al", 4.358, 2.472, 8.623], ["Ni", 6.828, 1.743, 8.873], ["Al", -0.271, 3.721, 8.967], ["Al", 3.627, 5.172, 9.193], ["Ni", 1.264, 5.753, 9.231], ["Al", 2.694, 7.786, 9.3], ["Al", -1.102, 6.321, 9.328], ["Ni", 5.196, 7.053, 9.338], ["Ni", 6.02, 4.33, 9.398], ["Al", 6.452, 9.124, 9.491], ["Ni", 0.226, 8.351, 9.513], ["Ni", 4.021, 9.81, 9.777], ["Al", 1.534, 10.423, 9.835], ["Ni", -0.847, 11.146, 9.951], ["Al", 5.311, 11.922, 10.22], ["Ni", 2.861, 12.575, 10.241], ["Al", 0.521, 13.262, 10.28], ["Ni", -1.846, 13.962, 10.363], ["Al", 2.507, 1.571, 10.504], ["Ni", 4.852, 0.909, 10.548], ["Al", 7.242, 0.185, 10.576], ["Ni", 0.186, 2.156, 10.729], ["Ni", 4.036, 3.484, 10.931], ["Al", 1.65, 4.15, 10.97], ["Al", 6.396, 2.749, 11.035], ["Ni", -0.738, 4.766, 11.186], ["Ni", 3.04, 6.179, 11.286], ["Al", 5.455, 5.527, 11.304], ["Al", 0.693, 6.818, 11.374], ["Ni", 6.9, 7.525, 11.416], ["Al", 4.517, 8.165, 11.518], ["Ni", 2.134, 8.818, 11.56], ["Al", -0.29, 9.513, 11.694], ["Ni", 5.908, 10.194, 11.826], ["Al", 3.477, 10.86, 11.974], ["Ni", 1.075, 11.563, 12.029], ["Al", -1.31, 12.243, 12.147], ["Ni", 4.869, 12.888, 12.38], ["Al", 2.491, 13.562, 12.425], ["Ni", 0.122, 14.269, 12.431], ["Al", 0.615, 0.564, 12.594], ["Ni", 2.093, 2.551, 12.762], ["Al", 4.457, 1.895, 12.797], ["Ni", 6.829, 1.178, 12.818], ["Al", -0.289, 3.179, 12.978], ["Al", 3.525, 4.555, 13.118], ["Ni", 5.928, 3.887, 13.142], ["Ni", 1.114, 5.19, 13.18], ["Al", 7.34, 5.908, 13.308], ["Ni", 4.946, 6.581, 13.42], ["Al", 2.567, 7.232, 13.458], ["Ni", 0.176, 7.917, 13.508], ["Al", 6.382, 8.583, 13.642], ["Ni", 3.996, 9.229, 13.773], ["Al", 1.61, 9.908, 13.816], ["Ni", -0.778, 10.606, 13.896], ["Al", 5.414, 11.236, 14.091], ["Ni", 3.012, 11.901, 14.222], ["Al", 0.629, 12.605, 14.265], ["Ni", -1.753, 13.253, 14.389], ["Al", 4.45, 13.889, 14.573], ["Ni", 4.932, 0.273, 14.627], ["Al", 2.55, 0.943, 14.662], ["Ni", 0.161, 1.573, 14.795], ["Al", 6.369, 2.267, 14.937], ["Ni", 3.996, 2.955, 14.972], ["Al", 1.611, 3.582, 15.0], ["Ni", -0.782, 4.278, 15.132]], "upper_crystal": {"fills_the_heights_above_A": 15.18, "vectors_A": [[-8.5913, 0.0, 0.0], [2.8638, -14.3188, 0.0], [3.8184, 1.3364, 0.1909]], "atoms_A": [["Ni", -0.782, 4.278, 15.132], ["Al", -3.169, 4.946, 15.228]]}}, "notes_on_the_results": {"doubts": ["The segregation energy counts from the guest as an added atom in the bulk. ", "Atoms in the middle between the two boundaries lie up to 0.2 Å from the crystal's sites, so the junction is strained where it meets the perfect crystals, and a longer cell may give other values.", "In r²SCAN, PBEsol and LAK: a crystal's potential in the slab strays from its bulk's by over 0.15 eV somewhere, so the slab may be too short."]}, "run_times": ["relaxations of the guest in the boundary's holes, on the learned potential PET-MAD (312 atoms): 1,050 s on 32 vCPUs (Intel Xeon).", "r²SCAN relaxation of the boundary with its guest, in our DFT code (312 atoms): 20 s on one H100.", "r²SCAN single points of the grains' perfect crystals, in our DFT code, 2 runs (2 atoms): 10 to 21 s each on one H200.", "r²SCAN relaxation of the clean boundary, in our DFT code (310 atoms): 15 s on one H200.", "relaxations of the guest in the perfect crystal's holes, on the learned potential PET-MAD (145 atoms): 73 s on 32 vCPUs (AMD EPYC).", "r²SCAN relaxation of the guest in the perfect crystal, in our DFT code (145 atoms): 14 s on one H200.", "r²SCAN single point of the perfect supercell, in our DFT code, 2 runs (144 atoms): 7 to 56 s each on one H200.", "r²SCAN single point of the guest in the perfect crystal, in our DFT code (145 atoms): 77 s on one H200.", "PBEsol relaxation of the bulk, in our DFT code (2 atoms): 6 s on 16 vCPUs (AMD EPYC).", "PBEsol single point of the guest in the perfect crystal, in our DFT code (145 atoms): 37 s on one H200.", "PBEsol single point of the perfect supercell, in our DFT code (144 atoms): 54 s on one H200.", "RPBE relaxation of the bulk, in our DFT code (2 atoms): 6 s on 16 vCPUs (AMD EPYC).", "RPBE single point of the guest in the perfect crystal, in our DFT code (145 atoms): 45 s on one H200.", "RPBE single point of the perfect supercell, in our DFT code (144 atoms): 29 s on one H200.", "r²SCAN single point of the bicrystal with its guests, in our DFT code (312 atoms): 91 s on one H100.", "PBEsol single point of the bicrystal with its guests, in our DFT code (312 atoms): 35 s on one H100.", "PBEsol single points of the grains' perfect crystals, in our DFT code (2 atoms): 18 s on one H200.", "RPBE single point of the bicrystal with its guests, in our DFT code (312 atoms): 37 s on one H100.", "RPBE single points of the grains' perfect crystals, in our DFT code (2 atoms): 11 s on one H200.", "r²SCAN single point of the bicrystal, in our DFT code (310 atoms): 71 s on one H200.", "PBEsol single point of the bicrystal, in our DFT code (310 atoms): 29 s on one H200.", "RPBE single point of the bicrystal, in our DFT code (310 atoms): 30 s on one H200.", "r²SCAN transmission in our DFT code (471 atoms): 352 s on one H100.", "PBEsol transmission in our DFT code (471 atoms): 330 s on one H100.", "LAK transmission in our DFT code (471 atoms): 764 s on one H100.", "r²SCAN transmission in our DFT code (470 atoms): 350 s on one H200.", "PBEsol transmission in our DFT code (470 atoms): 267 s on one H200.", "LAK transmission in our DFT code (470 atoms): 378 s on one H200.", "r²SCAN relaxation of the boundary with its guests taken out again, in our DFT code (310 atoms): 18 s on one H100."]}